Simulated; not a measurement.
{"formula": "GdAlO3", "space_group": "R-3c", "property": "refractive index and optical absorption", "method": {"name": "r²SCAN by independent particles, moved to HSE06's gap, without excitons, local fields, phonons or spin–orbit coupling", "program": "dft", "known_error": "We have no test on magnets, and in our tests on 54 other crystals with direct gaps over 1.2 eV, it missed the refractive index measured below the gap by 3% on average."}, "notes": ["In a magnet one shift for all transitions is crude, and those within an ion's own shell, which colour many such crystals, are missing. r²SCAN misplaces the f levels of Gd, so the transitions from or to them are unreliable.", "The onsets share the error of HSE06's gap. In our tests on 19 crystals other than halides to which it gave over 6 eV, HSE06 missed the measured gap, mostly an edge of absorption, by 0.65 eV on average, and was usually too narrow.", "Coordinates of k are in the reciprocal axes of the conventional cell.", "The remaining notes are on the crystal's structure and ground state.", "The gap in r²SCAN is typically 20 to 30% too narrow, by our tests.", "r²SCAN can choose the wrong magnetic order, or give one to a crystal that really has none."], "structure": {"cell": {"a": 5.29, "c": 12.74}, "sites": [["Gd", "6a", 0, 0, 0.25], ["Al", "6b", 0, 0, 0], ["O", "18e", 0.4347, 0, 0.25]], "relaxed_in": "r²SCAN", "starting_structure": "a calculated one from the Open Quantum Materials Database"}, "values": {"refractive_index_at_long_wavelengths": 1.94, "electronic_permittivity": 3.75, "refractive_index_at_589_nm": 1.96, "refractive_index_at_589_nm_by_polarisation": {"across c": 1.97, "along c": 1.93}, "birefringence_at_long_wavelengths": 0.038, "birefringence_at_589_nm": 0.039, "abbe_number": 62, "onset_of_direct_absorption_at_1_per_μm_eV": 6.58, "onset_above_band_gap_eV": 0.01, "onset_of_direct_absorption_at_10_per_μm_eV": 6.7, "direct_absorption_at_589_nm_per_μm": 0, "efficiency_of_an_ideal_solar_cell_0.5_μm_thick_by_direct_absorption_percent": 0.0}, "ground_state": {"method": "r²SCAN", "program": "dft", "energy_above_hull_meV_per_atom": 10, "magnetic_order": "antiferromagnetic"}, "notes_on_the_results": {"notes": ["Every transition is moved up by 1.98 eV, which makes the least direct gap 6.57 eV, as in HSE06. That is also its band gap.", "The transition across r²SCAN's least direct gap, at the zone-boundary point k = (0, 0.5, 1), is weak: its Kane energy 2|p|²/m is 0.21 eV, as a mean over polarisations. That is summed over the 4 transitions within about 0.03 eV of the lowest. No transition at that point up to 3.0 eV higher has a mean Kane energy of 1 eV.", "Up to 14 eV, the mean ε₂, smoothed, has peaks of 1.4 at 7.0 eV and 6.2 at 10.8 eV.", "The remaining notes are on the crystal's structure and ground state.", "The crystal lies 10 meV per atom above another structure of this formula, a measured one (COD 2014561) in space group Pnma."]}, "run_times": {"this_property": ["HSE06 single point with band energies (10 atoms, 4×4×4 k-mesh, bands at 3 k-points, spin-polarised): 18 s on 16 vCPUs (AMD EPYC).", "r²SCAN single point with independent-particle optics, 2 runs (10 atoms, 7×7×7 k-mesh, spin-polarised): 67 s (1 k-point for the optics, 42 empty bands) and 5.6 min (50 empty bands) on 4 vCPUs (Intel Xeon).", "Together these used 32 vCPU-minutes."]}}